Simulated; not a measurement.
{"formula": "Sr2RhF8", "space_group": "C2/m", "property": "altermagnetism and spin splitting", "method": {"name": "r²SCAN", "program": "dft", "known_error": "Its classing of a given order agreed with a second analysis for all 137 antiferromagnets in our tests, so it is as sure as the calculated order and structure."}, "notes": ["These values belong to the calculated collinear order, which may well not be the real one, and another order would have others.", "In the calculated order, spins are opposed in all of the Rh–Rh pairs at 4.69 Å and in none at 6.31 Å. The real crystal's pattern can be another.", "The remaining notes are on the crystal's structure and ground state.", "r²SCAN can choose the wrong magnetic order, or give one to a crystal that really has none."], "caution": "The crystal's structure or ground state is in some doubt; see the notes after the results.", "values": {"is_altermagnet": false, "largest_spin_moment_within_a_sphere_μB": 0.56}, "structure": {"cell": {"a": 10.079, "b": 7.609, "c": 4.692, "beta": 110.11}, "sites": [["Sr", "4i", 0.3386, 0, 0.6388], ["Rh", "2a", 0, 0, 0], ["F", "4i", 0.1143, 0, 0.758], ["F", "4i", 0.4088, 0, 0.1903], ["F", "8j", 0.1264, 0.1749, 0.2542]], "relaxed_in": "r²SCAN", "starting_structure": "a calculated one from the Alexandria database"}, "ground_state": {"method": "r²SCAN", "program": "dft", "energy_above_hull_meV_per_atom": 19, "magnetic_order": "antiferromagnetic"}, "notes_on_the_results": {"notes": ["It isn't an altermagnet, since a translation takes one spin's atoms to the other's, which makes the two spins' bands the same at every k-point. None of the orders that were searched is one.", "The remaining notes are on the crystal's structure and ground state.", "Without a U, the gap in r²SCAN of a compound with moments on an open d shell can be several times too narrow.", "The ground state leaves out spin–orbit coupling, which is strong on Rh, and can change or remove the moments, and with them the order and any gap."]}}